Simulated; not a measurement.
{"formula": "La7C2Bi3", "space_group": "Cmmm", "property": "electric field gradients and quadrupole couplings", "method": {"name": "r²SCAN+rVV10", "program": "dft", "known_error": "In our tests on 74 crystals, 83 quadrupole couplings of various elements lay typically 10% from the measured ones, and within 25% four times in five, though small ones can be far off."}, "notes": ["The gradients are for atoms at rest. Vzz is the tensor's principal value of largest size. A coupling is the size of eQVzz/h, for the isotope's tabulated quadrupole moment Q (Stone, IAEA, INDC(NDS)-0833, 2021, and for Bi arXiv:2503.19488). A site's number counts its element's sites in the structure's order. The gradients are calculated with harder PAW data than usual, which can change the gradients at elements other than Bi by about a tenth.", "Spin–orbit coupling is left out, which can move the gradients at and beside Bi. In our tests it moved some heavy elements' by next to nothing, and Bi's in Bi₂Se₃ by over half."], "caution": "Some of these results are doubtful; see the notes after them.", "structure": {"cell": {"a": 5.211, "b": 26.329, "c": 5.059}, "sites": [["La", "2a", 0, 0, 0], ["La", "4i", 0, 0.1977, 0], ["La", "4i", 0, 0.403, 0], ["La", "4j", 0, 0.094, 0.5], ["C", "4i", 0, 0.1067, 0], ["Bi", "2c", 0.5, 0, 0.5], ["Bi", "4j", 0, 0.3123, 0.5]], "relaxed_in": "r²SCAN+rVV10", "starting_structure": "a calculated one from the Alexandria database"}, "values": {"sites": {"La1": {"Vzz_1e21_V_per_m2": -24.6, "asymmetry": 0.14, "isotope": "139La", "quadrupole_coupling_size_MHz": 122, "highest_NQR_line_MHz": 26.2}, "La2": {"Vzz_1e21_V_per_m2": -8.82, "asymmetry": 0.7, "isotope": "139La", "quadrupole_coupling_size_MHz": 43.9, "highest_NQR_line_MHz": 8.93}, "La3": {"Vzz_1e21_V_per_m2": -32.1, "asymmetry": 0.02, "isotope": "139La", "quadrupole_coupling_size_MHz": 160, "highest_NQR_line_MHz": 34.3}, "La4": {"Vzz_1e21_V_per_m2": -35.5, "asymmetry": 0.03, "isotope": "139La", "quadrupole_coupling_size_MHz": 177, "highest_NQR_line_MHz": 37.9}, "C": {"Vzz_1e21_V_per_m2": 0.38, "asymmetry": 0.41}, "Bi1": {"Vzz_1e21_V_per_m2": -4.99, "asymmetry": 0.01, "Vzz_axis": "along b", "isotope": "209Bi", "quadrupole_coupling_size_MHz": 50.9, "highest_NQR_line_MHz": 8.49}, "Bi2": {"Vzz_1e21_V_per_m2": -5.02, "asymmetry": 0.33, "Vzz_axis": "along a", "isotope": "209Bi", "quadrupole_coupling_size_MHz": 51.2, "highest_NQR_line_MHz": 8.45}}}, "ground_state": {"method": "r²SCAN+rVV10", "program": "dft", "energy_above_hull_meV_per_atom": 30, "magnetic_order": "none"}, "notes_on_the_results": {"notes": ["By Löwdin's projections, Bi1's p orbital along the axis of Vzz holds 1.25 electrons, and the two across it 1.23 each on average; Bi2's p orbital along the axis of Vzz holds 1.27 electrons, and the two across it 1.26 each on average. These counts move charge from anions to cations, so they compare only between sites with like neighbours, and to about 0.03 electron. In our tests an imbalance of under 0.2 electron followed the gradient poorly.", "At La1, La2, La3, La4 and C, a coarser mesh of k-points may change the gradient by up to a quarter, or by 0.04 × 10²¹ V/m² where it is small."]}, "run_times": {"this_property": ["r²SCAN+rVV10 single point with electric field gradients, 2 runs (12 atoms, 800 eV cutoff): 43 s (240 k-points) and 63 s (560 k-points) on 16 vCPUs (AMD EPYC).", "r²SCAN+rVV10 single point (12 atoms, 240 k-points): 21 s on 16 vCPUs (AMD EPYC).", "Together these used 34 vCPU-minutes."]}}